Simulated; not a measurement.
{"formula": "AgSbSiO5", "space_group": "Pnna", "property": "elastic stiffness", "method": {"name": "r²SCAN, from the stresses under strains of about 1% with the atoms relaxed, at 0 K", "program": "dft", "known_error": "In our tests of r²SCAN on semiconductors and insulators without moments, the bulk modulus was typically 6% from the measured one (167 crystals), and the shear modulus 4%, mostly too high (57)."}, "notes": ["The constants are the independent ones, in Voigt's notation, with x along a and y in the plane of a and b.", "The first three moduli are a polycrystal's, as Hill's means of Reuss's and Voigt's bounds, and they give the sound speeds and the Debye temperature. The hydrostatic bulk modulus is a single crystal's, in the limit of zero pressure. The minimum conductivity is Cahill's estimate of what vibrations alone would carry in the same solid fully disordered, at high temperature, and isn't the crystal's.", "An elastically stable crystal can still have unstable vibrations.", "The values leave out spin–orbit coupling.", "The remaining notes are on the crystal's structure and ground state.", "r²SCAN puts Cu's and Ag's filled d levels too high, so such a compound's gap is typically 0.8 to 1.5 eV too narrow, and can close."], "values": {"bulk_modulus_GPa": 97.6, "shear_modulus_GPa": 51.9, "young_modulus_GPa": 132, "poisson_ratio": 0.27, "elastically_stable": true, "elastic_constants_GPa": {"C11": 190, "C12": 56.1, "C13": 46.9, "C22": 218, "C23": 45.3, "C33": 178, "C44": 50.9, "C55": 27.3, "C66": 52.6}, "density_g_per_cm3": 5.21, "hydrostatic_bulk_modulus_GPa": 97.1, "bulk_modulus_bounds_GPa": [97.1, 98.0], "shear_modulus_bounds_GPa": [48.5, 55.3], "universal_anisotropy_index": 0.7, "bulk_over_shear_modulus": 1.88, "young_moduli_along_x_y_z_GPa": [168, 195, 161], "linear_compressibilities_along_x_y_z_per_TPa": [3.44, 2.88, 3.98], "longitudinal_sound_speed_km_per_s": 5.66, "transverse_sound_speed_km_per_s": 3.16, "mean_sound_speed_km_per_s": 3.52, "debye_temperature_K": 440, "minimum_lattice_thermal_conductivity_W_per_m_K": 1.2}, "structure": {"cell": {"a": 12.755, "b": 10.761, "c": 6.276}, "sites": [["Ag", "8e", 0.1345, 0.093, 0.4646], ["Sb", "4a", 0, 0, 0], ["Sb", "4d", 0.8674, 0.25, 0.25], ["Si", "4c", 0.25, 0, 0.9228], ["Si", "4d", 0.4383, 0.25, 0.25], ["O", "8e", 0.0171, 0.1327, 0.7867], ["O", "8e", 0.0228, 0.6201, 0.7319], ["O", "8e", 0.1411, 0.7257, 0.0542], ["O", "8e", 0.1495, 0.0099, 0.0807], ["O", "8e", 0.2435, 0.62, 0.7364]], "relaxed_in": "r²SCAN", "starting_structure": "a calculated one from the Open Quantum Materials Database"}, "ground_state": {"method": "r²SCAN", "program": "dft", "energy_above_hull_meV_per_atom": 30, "magnetic_order": "none"}, "run_times": {"this_property": ["r²SCAN relaxation in a fixed cell for the elastic constants, 6 runs (64 atoms, 24 k-points): from 39 s (2 steps) to 93 s (7 steps) on 16 vCPUs, summing to 7.2 min.", "r²SCAN relaxation in a fixed cell for the elastic constants (64 atoms, 24 k-points, 7 steps): 5 s on one H100 GPU.", "Together these used 1.9 vCPU-hours and 5 s of an H100."]}}